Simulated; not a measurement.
{"formula": "SrPtAs2", "space_group": "P2/m", "property": "relaxed structure and formation energy", "method": {"name": "r²SCAN", "program": "our DFT code", "known_error": "On compounds other than oxides and halides in our tests, it missed measured formation enthalpies by 0.06 eV per atom and volumes by 1.6% on average. Its competing phases and elements may have used any of our builds. Put on one zero, their energies agreed within 0.13 meV per atom in nine of ten, but about one magnetic run in fifty ended in another state."}, "notes": ["A learned potential took the relaxation's first steps, and DFT finished it. No distortion of lower symmetry was looked for, except any that an order of spins or orbitals brings, so the crystal may be unstable against one.", "The values with spin–orbit coupling rest on a further run, with no atom moved. All the others leave it out. In our tests on six compounds, our DFT code and VASP differed by 0.01 eV per atom on average in the coupling's effect on the formation energy.", "The hull is built from a list of measured and predicted phases of these elements, in the same method. Most of those were relaxed by a learned potential and then loosely by DFT, which in a few left the potential's cell as it was.", "In our tests the cohesive energies of 22 transition metals missed by 0.4 eV per atom on average, and a compound carries its elements' errors in proportion.", "The states at the Fermi level are averaged over about 0.1 eV.", "The formation energy is relative to fcc Sr (ferromagnetic in r²SCAN, unlike the real metal; the moments lower that metal by about 8 meV per Sr atom), fcc Pt and black As (not its usual form)."], "values": {"formation_energy_eV_per_atom": -0.939, "energy_above_hull_meV_per_atom": 46, "cohesive_energy_eV_per_atom": 4.24, "band_gap_eV": 0.0, "states_at_fermi_level_per_eV_per_atom": 0.11, "unenhanced_sommerfeld_coefficient_mJ_per_K2_per_mol_of_atoms": 0.25, "density_g_per_cm3": 7.59, "volume_Å3_per_atom": 23.65, "magnetic_order": "none", "formation_energy_with_spin_orbit_eV_per_atom": -0.923, "band_gap_with_spin_orbit_eV": 0.0, "states_at_fermi_level_with_spin_orbit_per_eV_per_atom": 0.11, "dimensions_of_bonding": 3, "is_polar": false, "nearest_neighbours_Å": {"Pt–As": 2.5, "Sr–As": 3.09}, "neighbours": {"Sr": "4 As at 3.09 Å and 2 Pt at 3.13 Å [4 more As at 3.76 Å]", "Pt": "4 As at 2.50 Å and 2 Sr at 3.13 Å [PtAs₄ square, angles 73 to 107°]", "As": "2 Pt at 2.50 Å, 2 As at 2.54 and 2.96 Å and 2 Sr at 3.09 Å"}, "lowest_mixture_of_other_formulas": [{"formula": "SrPt4As6", "space_group": "C2/c", "share_of_atoms": 0.55, "formation_energy_eV_per_atom": -0.769, "structure_is_from": "the Materials Project"}, {"formula": "SrAs", "space_group": "P-62m", "share_of_atoms": 0.3, "formation_energy_eV_per_atom": -1.291, "structure_is_from": "the Materials Project"}, {"formula": "SrPtAs", "space_group": "I4_1md", "share_of_atoms": 0.15, "formation_energy_eV_per_atom": -1.164, "structure_is_from": "Alexandria"}], "energy_above_that_mixture_meV_per_atom": 46}, "structure": {"cell": {"a": 4.805, "b": 4.03, "c": 4.965, "beta": 100.33}, "sites": [["Sr", "1a", 0, 0, 0], ["Pt", "1g", 0.5, 0, 0.5], ["As", "2n", 0.2501, 0.5, 0.6357]], "relaxed_in": "r²SCAN", "before_relaxation": {"source": "a calculated one from the Alexandria database", "space_group": "P2/m", "cell": {"a": 4.79, "b": 4.072, "c": 5.03, "beta": 100.47}, "sites": [["Sr", "1a", 0, 0, 0], ["Pt", "1g", 0.5, 0, 0.5], ["As", "2n", 0.2526, 0.5, 0.641]]}}, "notes_on_the_results": {"notes": ["Through its 4 As, Sr shares edges with 2 Sr and 2 Pt, and corners with 4 Pt. Through its 4 As, Pt shares edges with 2 Sr and 2 Pt, and corners with 4 Sr.", "Another structure of this formula, one built by analogy with a form of BaPtAs₂, in space group Cmcm, lies 21 meV per atom above the crystal.", "No moments survive from a start with parallel spins.", "Its electrons could fill whole bands, but these overlap the next by at least 1.43 eV."]}, "run_times": {"relaxation_and_ground_state": ["The learned potential PET-MAD, first guess at the structure, which DFT may not use (4 atoms): 9 s on 4 vCPUs (AMD EPYC).", "Our DFT code, r²SCAN single point, 3 runs (4 atoms): from 5 s (90 k-points, spin-polarised) to 20 s (336 k-points, spin-polarised, light settings) on 4 vCPUs, summing to 31 s.", "Our DFT code, r²SCAN relaxation, 2 runs (4 atoms, 7 steps): 6 s (420 k-points) and 27 s (2,240 k-points) on 16 vCPUs (AMD EPYC).", "Our DFT code, r²SCAN single point with band energies (4 atoms, 480 k-points, bands at 634 k-points): 7 s on 16 vCPUs (AMD EPYC).", "Our DFT code, r²SCAN single point with density of states (4 atoms, 1,458 k-points): 9 s on 16 vCPUs (AMD EPYC).", "Our DFT code, r²SCAN+SOC single point with density of states (4 atoms, 1,458 k-points): 25 s on 16 vCPUs (AMD EPYC).", "Together these used 22 vCPU-minutes."]}}